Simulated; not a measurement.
{"title": "A matched pair for the selective deposition of HfO₂: Hf(NMe₂)₄, with no inhibitor, on H-terminated Ge and on HfO₂", "precursor": "Hf(NMe₂)₄ [tetrakis(dimethylamido)hafnium]", "series": ["Selective deposition: Hf(NMe₂)₄ [tetrakis(dimethylamido)hafnium], with no inhibitor, on two surfaces. The first is each member in turn, and the second is amorphous HfO₂ with 6.7 OH per nm²"], "method": "Plane-wave PAW DFT, on periodic slabs. Learned potentials quenched any glass and proposed the poses and paths, and r²SCAN+rVV10 refined the lowest, so it gives the structures, bond lengths and charges. The other functionals' energies are single points on those structures, with hybrids only where the slab has a gap. A lower pose or path may exist, and only a few sorts of first reaction were searched.", "known_errors": "Such calculations failed our test of whether they predict a measured selectivity. A kinetic rule, which we fixed beforehand, turned their energies into a call of growth on one surface, on the other, or with no selectivity. It was right for 22 of 50 published cases (44%), where always saying “no selectivity” is right for 25. Of the 25 selective cases it got 6 and had 3 backwards, and it called 9 of the other 25 selective. Where all the functionals agreed it was right for 19 of 38. On 24 further cases it got 11, as does that same guess. This tests the slabs, the energies and that rule together, and says nothing of any one energy's accuracy. The simpler comparisons of rates that are given here weren't tested themselves, and neither they nor the methods' agreement should be read as a forecast of whether or where a film grows. Each surface is one small, ideal patch, which is taken to stay as it is. A rate is that of the most reactive site that was found, however scarce, so a face with few such sites can seem as reactive as one with many. Steps, grain boundaries, dirt, later reactions, the precursor's decomposition in the gas and the growth of nuclei are left out, so a ratio of first steps' rates isn't a film's selectivity. This method's transition states missed our check against measurements: r²SCAN+rVV10 put 18 of 19, mostly of small molecules on silicon and metals, lower against the gas than experiments do, and was off by 0.38 eV on average (76% of their mean size, or 3.7 decades in a rate at 250 °C), and rev-vdW-DF2 by 0.30 eV (59%). A second check judged r²SCAN+rVV10's mean errors by pass marks that we fixed beforehand. Its measurements are mostly of small molecules, and its desorptions mostly of weakly bound ones, near 200 K. The 55 free-energy barriers to desorption from metals were 22% off, mostly too high, which passes, but is no better than guessing one value for all (rev-vdW-DF2 was 30% off, mostly too low, and misses). Without Au and Ag r²SCAN+rVV10's error is 32%, which would miss. The 31 on bare oxides and graphite were 18% off, which passes (rev-vdW-DF2 was 29% off, and misses). The 20 prefactors of desorption were 1.5 decades off, mostly too high, which only just passes, but is no better than guessing one value for all. The 16 free-energy barriers to a first reaction on metals were 26% off, mostly too low, which misses (rev-vdW-DF2 was 26% off, mostly too low, and misses). The 14 free-energy barriers to a layer's decomposition on metals were 51% off, mostly too high, which misses, and is no better than guessing one value for all (rev-vdW-DF2 was 50% off, and misses). The worst was four times too high, in a perfect layer that left its fragments no free site, and 3 more layers gave no value. The 10 chances that a precursor reacts at a collision were 4.2 decades off, too high in 8, which misses, and is no better than guessing one value for all (rev-vdW-DF2 was 4.0 decades off, too high in 8, and misses). About half of those references are our estimates from the dose that saturates a face, whereas the calculation is for its best site. The 12 chances that H₂ or CH₄ reacts at a collision with a metal were 1.6 decades off, too high in 12, which passes (rev-vdW-DF2 was 1.0 decades off, too high in 10, and passes). The 43 full layers' densities were 27% off, which misses. On metals the outcome was right for 42 of 43 molecules that react on heating, and 18 of 27 that leave whole, which misses. Another 5 of its slowest cases hadn't ended. No rate was checked for a precursor of Mo, Ru or Hf, on a native oxide, or for any precursor on a layer. Our H-terminated Ge(100) is taken to keep all its H, but a dimer's loss of H₂ costs only 1.3 eV on average in r²SCAN+rVV10. So a hot face has some bare dimers, whose reactions are left out, and can outweigh those that are given.", "definitions": "Energies are electronic ones, in eV, with no zero-point term. A binding energy, a top and a reaction energy count from the surface and the molecule apart, and are negative where they lie lower. A reaction's top is its highest saddle, or what stands in for one, and its products may lie higher still. Its barrier is that top above the whole molecule's bound state, as it's given. No barrier was searched between that state and the gas or a path's start, so the desorption barrier is taken as the binding's size. A reaction's values are those of the site where its path was followed, and its product may lie lower at another. A table of the fastest reaction's rates takes each method's own fastest at each temperature. A star marks what is bound to the surface, and ·H a molecule or ligand that has taken up a hydrogen.", "rates": {"about": "Rates are by transition-state theory, from each named method's energies on r²SCAN+rVV10's structures, with a value for each temperature. The spread is the range of the methods' logarithms. rev-vdW-DF2 and optB88-vdW are close kin, so their agreement shows little. Gases are ideal, with their translation, rigid rotation, symmetry number and spin. Calculated vibrations are r²SCAN+rVV10's harmonic ones, of the whole molecule and of the surface's light atoms that it engages. A small imaginary one counts as real, and any under 50 cm⁻¹ is raised to that. Estimated vibrations come from a rule of ours, which turns a gas's rigid motions into soft vibrations and is fitted to calculated ones, so their prefactors are only typical ones. On 919 calculated states, most of them outside that fit, it misses the free energy's thermal part by 12% on average (about 13-fold in a rate at 280 °C), and by far more with bulky ligands, so it's shifted to match a like calculated state where there is one. Every site is taken to cover 0.2 nm², to match the calculated one, to ignore its neighbours and to trap each molecule that strikes it while it's empty. Desorption follows from that by detailed balance. “At once” marks a constant over kT/h, about 10¹³ s⁻¹, where this theory fails and no spread is given. A reaction's rate is how fast an unreacted site is converted for good, if that were its only reaction. A product can fall back until its by-product leaves, or until a further step uses it up, which is assumed to take a second. Only the time that a site spends unreacted is counted, so a rate can exceed that step's. The rate includes the wait for a molecule, so it can't exceed the collisions, and methods that all reach that limit may still differ on the barrier. Tunnelling, other conformers and a weakly bound molecule's free gliding are left out, so the spread isn't the whole error. These are single steps on an ideal face, and not rates of growth.", "celsius": [150, 250, 350], "pressures_Pa": {"precursor": 10}}, "surfaces": {"H-terminated Ge": {"is": "Ge(100)-(2×1), with one H on each dimer atom", "slab's_band_edges_from_the_vacuum_eV": {"r²SCAN+rVV10": {"highest_filled": -4.93, "lowest_empty": -3.54}, "HSE06-D3(BJ)": {"highest_filled": -5.11, "lowest_empty": -3.32}}}, "HfO₂": {"is": "amorphous HfO₂ with 6.7 OH per nm²", "note": "This is one patch of 1.2 nm² of one glass, whose sites differ from each other and from other patches'.", "slab's_band_edges_from_the_vacuum_eV": {"r²SCAN+rVV10": {"highest_filled": -5.69, "lowest_empty": -1.4}, "HSE06-D3(BJ)": {"highest_filled": -6.39, "lowest_empty": -1.07}}}}, "precursor_on_the_clean_surfaces": {"H-terminated Ge": {"cell": "1.28 nm², 80 atoms before the gas, 2×2 k-points and 510 eV", "whole_molecule": {"held_by": "no bond or hydrogen bond, going by distances", "shortest_distances_Å": {"its Hf to the face's H": 3.11}, "binding_energy_eV": {"r²SCAN+rVV10": -0.7, "rev-vdW-DF2": -0.6, "optB88-vdW": -0.85, "HSE06-D3(BJ)": -0.85, "ωB97M-V": -0.81, "spread": "0.25 eV (36%)"}, "vibrations": "calculated", "desorption": {"log10_rate_constant_per_second": {"r²SCAN+rVV10": [11.8, "at once", "at once"], "rev-vdW-DF2": ["at once", "at once", "at once"], "optB88-vdW": [10.0, 11.8, 12.9], "HSE06-D3(BJ)": [10.1, 11.8, 12.9], "ωB97M-V": [10.5, 12.2, "at once"]}}}, "fastest_reaction_by_r²SCAN+rVV10_at_250_C": {"equation": "Ge–H* + Hf(NMe₂)₄ → Ge–Hf(NMe₂)₃* + HNMe₂", "sort": "exchange of its NMe₂ with the face's Ge–H", "lengths_at_its_top_Å": {"Ge–H, parting": 1.74, "H–N, forming": 1.46, "Hf–Ge, forming": 4.39}, "barrier_eV": {"r²SCAN+rVV10": 0.28, "rev-vdW-DF2": 0.21, "optB88-vdW": 0.25, "HSE06-D3(BJ)": 0.32, "ωB97M-V": 0.54, "spread": "0.33 eV (118%)"}, "desorption_barrier_of_the_by_product_eV": {"r²SCAN+rVV10": 0.4, "rev-vdW-DF2": 0.34, "optB88-vdW": 0.44, "HSE06-D3(BJ)": 0.33, "ωB97M-V": 0.42, "spread": "0.11 eV (27%)"}, "vibrations": "calculated"}, "log10_rate_of_the_fastest_reaction_per_site_per_second": {"r²SCAN+rVV10": [1.6, 0.8, 0.3], "rev-vdW-DF2": [1.2, 0.5, 0.0], "optB88-vdW": [3.6, 2.5, 1.7], "HSE06-D3(BJ)": [2.8, 1.8, 1.1], "ωB97M-V": [-0.2, -0.6, -0.9], "spread": [3.8, 3.1, 2.6]}, "other_reactions": [{"equation": "Ge–H* + Hf(NMe₂)₄ → Ge–NMe₂* + HfH(NMe₂)₃", "doubts": ["Some of these results are doubtful; see the notes after them."], "notes_on_the_results": {"doubts": ["Another proposed path, which might be lower, came to nothing in DFT."]}}]}, "HfO₂": {"cell": "1.19 nm², 105 atoms before the gas, 1×1 k-points and 540 eV", "doubts": ["Some of these results are doubtful; see the notes after them."], "whole_molecule": {"held_by": "1 bond between its Hf and the face's O, 1 bond between its N and the face's Hf and 1 hydrogen bond between its N and the face's H", "shortest_distances_Å": {"its Hf to the face's O": 2.13, "its N to the face's Hf": 2.33, "its N to the face's H": 1.88}, "its_most_stretched_bond": "Hf–N, by 11%", "bader_charge_of_the_bound_molecule_e": 0.07, "binding_energy_eV": {"r²SCAN+rVV10": -2.19, "rev-vdW-DF2": -1.83, "optB88-vdW": -2.14, "HSE06-D3(BJ)": -2.18, "ωB97M-V": -2.24, "spread": "0.41 eV (19%)"}, "vibrations": "calculated", "desorption": {"log10_rate_constant_per_second": {"r²SCAN+rVV10": [-2.5, 2.2, 5.5], "rev-vdW-DF2": [1.7, 5.7, 8.3], "optB88-vdW": [-1.9, 2.7, 5.9], "HSE06-D3(BJ)": [-2.4, 2.3, 5.5], "ωB97M-V": [-3.2, 1.7, 5.0], "spread": [4.9, 4.0, 3.3]}}}, "fastest_reaction_by_r²SCAN+rVV10_at_250_C": {"equation": "O–H* + Hf(NMe₂)₄ → O–Hf(NMe₂)₃* + HNMe₂", "doubts": ["Some of these results are doubtful; see the notes after them."], "sort": "exchange of its NMe₂ with the face's O–H", "lengths_at_its_top_Å": {"O–H, parting": 1.1, "H–N, forming": 1.5, "Hf–O, forming": 2.56}, "barrier_eV": {"r²SCAN+rVV10": 0.13, "rev-vdW-DF2": 0.16, "optB88-vdW": 0.12, "HSE06-D3(BJ)": 0.13, "ωB97M-V": 0.11, "spread": "0.05 eV (38%)"}, "desorption_barrier_of_the_by_product_eV": {"r²SCAN+rVV10": 1.08, "rev-vdW-DF2": 0.94, "optB88-vdW": 1.08, "HSE06-D3(BJ)": 0.92, "ωB97M-V": 1.17, "spread": "0.25 eV (23%)"}, "vibrations": "calculated and estimated", "notes_on_the_results": {"doubts": ["Another proposed path, which might be lower, came to nothing in DFT."]}}, "log10_rate_of_the_fastest_reaction_per_site_per_second": {"r²SCAN+rVV10": [4.1, 4.1, 4.0], "rev-vdW-DF2": [4.1, 4.1, 3.9], "optB88-vdW": [4.1, 4.1, 4.0], "HSE06-D3(BJ)": [4.1, 4.1, 4.0], "ωB97M-V": [4.1, 4.1, 4.0], "spread": [0.0, 0.0, 0.1]}, "other_reactions": [{"equation": "Hf(NMe₂)₄ → HfC₈H₂₄N₄(H)*, with what it took from the face in brackets", "no_result": "DFT followed it, but its top, its product or its rate was unsound, so its values are left out. As calculated it wasn't clearly faster than those that are given, though it might be."}, {"equation": "Hf(NMe₂)₄ → Hf(NMe₂)₃* + NMe₂*", "no_result": "DFT followed it, but its top, its product or its rate was unsound, so its values are left out. As calculated it wasn't clearly faster than those that are given, though it might be."}], "notes_on_the_results": {"doubts": ["The face has rearranged under the bound molecule, in that 1 of its Hf–O bonds parted. The binding includes that, and no barrier to it was searched for."]}}}, "comparison": {"about": "These are calculated steps on ideal slabs, and no forecast of whether or where a film grows, even where the methods agree. A rule that we built on such steps called 22 of 50 published cases of selective deposition rightly (44%), where always saying “no selectivity” gets 25. What follows comes from the same states as the rates above. The precursor's uptake is how often an empty site gains it for at least a second. Where the bound molecule stays that long, every collision is assumed to count, less any that a calculated saddle before that state turns back. Otherwise it's the collisions times the chance of its likeliest reaction that leaves its central atom there. It has a range where a product can fall back or carry that atom off, or where the whole molecule, if it ignored its neighbours, would fill most sites but leaves within a second, as the further step that uses that state up takes a second or no time. Where r²SCAN+rVV10 has a by-product leave within that second, its calculated exit is the further step, and gives no range.", "log10_of_the_precursor's_uptake_on_H-terminated Ge_over_that_on_HfO₂": {"r²SCAN+rVV10": [-2.6, -3.3, -3.8], "rev-vdW-DF2": [-2.9, -3.6, -3.9], "optB88-vdW": [-0.6, -1.6, -2.3], "HSE06-D3(BJ)": [-1.3, -2.3, -2.9], "ωB97M-V": [-4.3, -4.7, -5.0], "spread": [3.7, 3.1, 2.7]}, "at_250_C": "By r²SCAN+rVV10, on H-terminated Ge the precursor is taken up by reacting (Ge–H* + Hf(NMe₂)₄ → Ge–Hf(NMe₂)₃* + HNMe₂), at about 10^1 s⁻¹. On H-terminated Ge every H is taken to stay, but some may leave as H₂ at this temperature, and the uptake at the freed atoms, which is left out, could be far faster and so overturn any lead of the other face's. On HfO₂ the precursor is taken up by reacting (O–H* + Hf(NMe₂)₄ → O–Hf(NMe₂)₃* + HNMe₂), at about 10^4 s⁻¹. Its calculated uptake is at least tenfold faster on HfO₂ by all 5 methods. It's over 1 s⁻¹ on both by r²SCAN+rVV10, rev-vdW-DF2, optB88-vdW and HSE06-D3(BJ)."}, "run_times": {"about": "Measured hours of all the calculations that this pair draws on, most of which other records share. A card is a GPU.", "programs": ["dft", "dft", "PET-MAD-S 1.6.0", "dft-python", "simple-dftd3 1.7"], "r²SCAN+rVV10": {"core_hours": 555.94}, "rev-vdW-DF2": {"core_hours": 17.0}, "optB88-vdW": {"core_hours": 15.53}, "HSE06-D3(BJ)": {"core_hours": 58.34, "card_hours": 0.07}, "ωB97M-V": {"core_hours": 286.49, "card_hours": 0.15}, "searches, and other runs": {"core_hours": 168.84, "card_hours": 0.18}}}